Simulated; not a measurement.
{"formula": "Sc3ZrSn2N2", "space_group": "P3m1", "property": "relaxed structure and formation energy", "method": {"name": "r²SCAN", "program": "dft", "known_error": "On compounds other than oxides and halides in our tests, it missed measured formation enthalpies by 0.06 eV per atom and volumes by 1.6% on average. Its competing phases and elements may have used any of our builds. Put on one zero, their energies agreed within 0.13 meV per atom in nine of ten, but about one magnetic run in fifty ended in another state."}, "notes": ["A learned potential took the relaxation's first steps, and DFT finished it. No distortion of lower symmetry was looked for, except any that an order of spins or orbitals brings, so the crystal may be unstable against one.", "The values with spin–orbit coupling rest on a further run, with no atom moved. All the others leave it out.", "The hull is built from a list of measured and predicted phases of these elements, in the same method. Most of those were relaxed by a learned potential and then loosely by DFT, which in a few left the potential's cell as it was.", "In our tests the cohesive energies of 22 transition metals missed by 0.4 eV per atom on average, and a compound carries its elements' errors in proportion.", "The states at the Fermi level are averaged over about 0.1 eV.", "A label such as Sc1 counts that element's sites, in the structure's order.", "Our list of phases has no other structure of this formula, so none was compared."], "structure": {"cell": {"a": 3.29, "c": 14.508}, "sites": [["Sc", "1a", 0, 0, 0], ["Sc", "1a", 0, 0, 0.3354], ["Sc", "1b", "1/3", "2/3", 0.4985], ["Zr", "1b", "1/3", "2/3", 0.832], ["Sn", "1a", 0, 0, 0.6647], ["Sn", "1b", "1/3", "2/3", 0.1681], ["N", "1c", "2/3", "1/3", 0.416], ["N", "1c", "2/3", "1/3", 0.9226]], "relaxed_in": "r²SCAN", "before_relaxation": {"source": "a calculated one from the Open Quantum Materials Database", "space_group": "P3m1", "cell": {"a": 3.296, "c": 14.548}, "sites": [["Sc", "1a", 0, 0, 0], ["Sc", "1a", 0, 0, 0.3364], ["Sc", "1b", "1/3", "2/3", 0.4994], ["Zr", "1b", "1/3", "2/3", 0.8325], ["Sn", "1a", 0, 0, 0.6656], ["Sn", "1b", "1/3", "2/3", 0.1683], ["N", "1c", "2/3", "1/3", 0.4172], ["N", "1c", "2/3", "1/3", 0.9222]]}}, "values": {"formation_energy_eV_per_atom": -1.369, "energy_above_hull_meV_per_atom": 52, "cohesive_energy_eV_per_atom": 5.6, "band_gap_eV": 0.0, "states_at_fermi_level_per_eV_per_atom": 0.37, "unenhanced_sommerfeld_coefficient_mJ_per_K2_per_mol_of_atoms": 0.87, "density_g_per_cm3": 6.0, "volume_Å3_per_atom": 17.0, "magnetic_order": "none", "formation_energy_with_spin_orbit_eV_per_atom": -1.369, "band_gap_with_spin_orbit_eV": 0.0, "states_at_fermi_level_with_spin_orbit_per_eV_per_atom": 0.37, "dimensions_of_bonding": 3, "is_polar": true, "nearest_neighbours_Å": {"Sc–N": 2.21, "Zr–N": 2.31, "Sc–Sn": 3.07}, "neighbours": {"Sc1": "3 N at 2.21 Å, 3 Zr at 3.09 Å, 3 Sn at 3.09 Å and 6 Sc at 3.29 Å", "Sc2 and Sc3": "3 N at 2.23 to 2.25 Å, 9 Sc at 3.03 to 3.29 Å and 3 Sn at 3.07 to 3.08 Å", "Zr": "3 N at 2.31 Å, 3 Sn at 3.08 Å, 3 Sc at 3.09 Å and 6 Zr at 3.29 Å", "Sn1": "3 Sc at 3.07 Å, 3 Zr at 3.08 Å and 6 Sn at 3.29 Å [anticuboctahedron]", "Sn2": "6 Sc (3 at 3.08 and 3 at 3.09 Å) and 6 Sn at 3.29 Å [anticuboctahedron]", "N1": "6 Sc (3 at 2.23 and 3 at 2.25 Å) [NSc₆ octahedron, angles 85 to 95°]", "N2": "3 Sc at 2.21 Å and 3 Zr at 2.31 Å [NSc₃Zr₃ octahedron, angles 86 to 96°]"}, "lowest_mixture_of_other_formulas": [{"formula": "Sc5ZrN6", "space_group": "C2/m", "share_of_atoms": 0.5, "formation_energy_eV_per_atom": -2.178, "structure_is_from": "Alexandria"}, {"formula": "ScSn", "space_group": "I4_1/amd", "share_of_atoms": 0.333, "formation_energy_eV_per_atom": -0.695, "structure_is_by_analogy": true}, {"formula": "Zr5Sn4", "space_group": "P6_3/mcm", "share_of_atoms": 0.125, "formation_energy_eV_per_atom": -0.65, "structure_is_from": "the Materials Project"}, {"formula": "ZrSn2", "space_group": "Fddd", "share_of_atoms": 0.042, "formation_energy_eV_per_atom": -0.434, "structure_is_from": "the Materials Project"}], "energy_above_that_mixture_meV_per_atom": 52}, "notes_on_the_results": {"notes": ["Through its 3 N, Sc1 shares edges with 3 Zr, and corners with 6 Sc (Sc–N–Sc 96°) and 3 Zr. Through their 3 N, Sc2 and Sc3 each share edges with 3 Sc, and corners with 9 Sc (Sc–N–Sc 94 to 179°). Through its 3 N, Zr shares edges with 3 Sc, and corners with 3 Sc and 6 Zr (Zr–N–Zr 91°). That count leaves out Sn.", "The formation energy is relative to hcp Sc (ferromagnetic in r²SCAN, unlike the real metal; the moments lower that metal by about 40 meV per Sc atom), ω-Zr (lower in r²SCAN than its usual form), grey Sn and N₂ molecules.", "No lower state came from starting with parallel spins."]}, "run_times": {"relaxation_and_ground_state": ["The learned potential PET-MAD, first guess at the structure, which DFT may not use (8 atoms): 22 s on 4 vCPUs (AMD EPYC).", "r²SCAN single point, 5 runs (8 atoms): from 8 s (324 k-points, light settings) to 15 s (900 k-points) on 4 vCPUs (AMD EPYC), summing to 61 s.", "r²SCAN relaxation (8 atoms, 288 k-points, 6 steps): 21 s on 4 vCPUs (AMD EPYC).", "r²SCAN single point with band energies (8 atoms, 432 k-points, bands at 221 k-points): 10 s on 16 vCPUs (AMD EPYC).", "r²SCAN single point with density of states (8 atoms, 162 k-points, 1,296-point k-mesh for the density of states): 17 s on 4 vCPUs (AMD EPYC).", "r²SCAN+SOC single point with density of states (8 atoms, 162 k-points, 1,296-point k-mesh for the density of states): 20 s on 16 vCPUs (AMD EPYC).", "Together these used 16 vCPU-minutes."]}}